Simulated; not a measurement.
{"formula": "KNaLaTaO5", "space_group": "P4/nmm", "property": "band gap under pressure", "method": {"name": "r²SCAN, from cells of slightly less and more volume with the shape and atoms relaxed, at 0 K", "program": "dft", "known_error": "In our tests of r²SCAN on nine mostly stiff crystals without moments, the gap's dE/d ln V was on average 1.0 eV from the measured one and its dE/dP 7 meV per GPa, though a soft crystal's error per GPa can be many times that."}, "notes": ["The slopes leave out spin–orbit coupling, which can change them.", "The remaining notes are on the crystal's structure and ground state.", "In a wide-gap oxide of Ti, V, Nb, Ta, Mo or W, the gap in r²SCAN is typically 0 to 15% below the measured edge of absorption, by our tests."], "caution": "Some of these results are doubtful; see the notes after them.", "structure": {"origin_choice": 2, "cell": {"a": 5.801, "c": 8.272}, "sites": [["K", "2a", 0.75, 0.25, 0], ["Na", "2c", 0.25, 0.25, 0.2408], ["La", "2b", 0.75, 0.25, 0.5], ["Ta", "2c", 0.25, 0.25, 0.7463], ["O", "2c", 0.25, 0.25, 0.9684], ["O", "8j", 0.0218, 0.0218, 0.6763]], "relaxed_in": "r²SCAN", "starting_structure": "a calculated one from the Materials Project"}, "values": {"gap_slope_with_pressure_meV_per_GPa": 4.0, "gap_slope_with_log_volume_eV": -0.31, "least_direct_gap_slope_with_log_volume_eV": -1.02, "hydrostatic_bulk_modulus_GPa": 78.1}, "ground_state": {"method": "r²SCAN", "program": "dft", "energy_above_hull_meV_per_atom": 0, "band_gap_eV": 4.13, "band_gap_with_spin_orbit_eV": 4.12, "magnetic_order": "none"}, "notes_on_the_results": {"notes": ["With 2% less and more volume (steps of 0.02 in ln V), and the shape and atoms relaxed, the pressure changes by +1.65 and −1.48 GPa, which is a bulk modulus of 78.1 GPa. Each 1% of volume changes a by 0.26% and c by 0.48%.", "The r²SCAN gap changes by +4 meV when squeezed and by −8 meV when stretched, so dE/d ln V is −0.31 eV and dE/dP is 4.0 meV per GPa. The two sides differ, so that slope is rough.", "The least direct gap changes by +19 meV when squeezed and by −21 meV when stretched, so its dE/d ln V is −1.02 eV and its dE/dP is 13.0 meV per GPa.", "A slope of under 1 eV in the volume is within the method's error, so even its sign is unsure."]}, "run_times": {"this_property": ["r²SCAN relaxation in a fixed cell, 5 runs (18 atoms, 150 k-points): from 9 s (1 step) to 23 s (5 steps) on 16 vCPUs (AMD EPYC), summing to 78 s.", "r²SCAN single point with band energies, 3 runs (18 atoms, 36 k-points, bands at 17 k-points): 13 to 15 s each on 4 vCPUs (AMD EPYC), summing to 42 s.", "Together these used 24 vCPU-minutes."]}}